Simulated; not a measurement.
{"formula": "Pd6Cu2Sn", "space_group": "C2/m", "property": "plasma frequency and Fermi velocity", "method": {"name": "r²SCAN", "program": "The DFT code and BoltzTraP2 26.3.1", "known_error": "In our tests on 28 metals, its plasma frequencies missed the measured ones by 13% in the median and were mostly too high, most of all in the magnets Fe and FeSn, at 1.7 and 2.6 times the measured."}, "notes": ["BoltzTraP2 interpolated the bands from 3588 irreducible k-points. The sums over the Fermi surface are at 300 K, without spin–orbit coupling. The plasma frequency is Drude's, unscreened. All electrons are taken to have one mean free path λ, which isn't calculated. Correlations that make electrons heavier are left out."], "values": {"plasma_frequency_eV": 4.3, "rms_fermi_velocity_1e5_m_per_s": 5.13, "resistivity_times_mean_free_path_1e-16_ohm_m2": 15.3, "lowest_plasma_frequency_eV": 3.67, "highest_plasma_frequency_eV": 5.16, "resistivity_times_mean_free_path_along_best_axis_1e-16_ohm_m2": 11.0, "resistivity_times_mean_free_path_along_worst_axis_1e-16_ohm_m2": 19.1}, "structure": {"cell": {"a": 8.433, "b": 4.019, "c": 8.107, "beta": 105.09}, "sites": [["Pd", "4i", 0.0051, 0, 0.3287], ["Pd", "4i", 0.3352, 0, 0.447], ["Pd", "4i", 0.339, 0, 0.1089], ["Cu", "4i", 0.3202, 0, 0.7635], ["Sn", "2a", 0, 0, 0]], "relaxed_in": "r²SCAN", "starting_structure": "a calculated one from the Alexandria database"}, "ground_state": {"method": "r²SCAN", "program": "dft", "energy_above_hull_meV_per_atom": 36, "magnetic_order": "none"}, "notes_on_the_results": {"notes": ["The plasma frequency is 5.16 eV at 20° from c, 3.93 at 20° from the normal to the bc plane and 3.67 along b, with a root mean square of 4.30. On their own k-mesh, these sums have 0.40 states per eV and atom at the Fermi level.", "The resistivity times λ is 11.0 × 10⁻¹⁶ Ω m² at 8° from [10−1], 18.8 at 6° from [101] and 19.1 along b, with a harmonic mean of 15.3."]}, "run_times": {"this_property": ["r²SCAN single point with band energies, 11 runs (9 atoms, 320 k-points): from 9 s (bands at 164 k-points) to 23 s (bands at 897 k-points) on 16 vCPUs (AMD EPYC), summing to 3.4 min.", "BoltzTraP2, band interpolation and Boltzmann transport, 3 runs (9 atoms, 6 bands): from 13 s (164 irreducible k-points) to 17 s (1,214 irreducible k-points) on 4 vCPUs (AMD EPYC), summing to 44 s.", "BoltzTraP2, band interpolation and Boltzmann transport (9 atoms, 6 bands, 3,588 irreducible k-points): 2.3 min on 32 vCPUs (AMD EPYC).", "Together these used 2.2 vCPU-hours."]}}